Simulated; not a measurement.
{"formula": "Na2RaFeV2O8", "space_group": "C2/m", "property": "band gap", "method": {"name": "HSE06, without phonons or spin–orbit coupling, but for the values that name the coupling", "program": "dft", "known_error": "In our tests on 44 magnetic insulators of 3d metals, HSE06 missed the measured gap, mostly an edge of absorption, by 0.7 eV on average, and was usually too wide."}, "notes": ["The least direct gap is taken within one spin.", "That is with the moments along c, and is only an estimate, since a magnet's band edges may be other states in the two methods.", "Coordinates of k are in the reciprocal axes of the conventional cell.", "The remaining notes are on the crystal's structure and ground state.", "Nearly all the compounds of Ra from which the hull is built are copies of like elements' compounds, so a missing competing phase is likelier than usual.", "r²SCAN+U can choose the wrong magnetic order, or give one to a crystal that really has none.", "With a U, an order of the d orbitals can distort a crystal far more than it really does."], "caution": "The crystal's structure or ground state is in some doubt; see the notes after the results.", "values": {"band_gap_eV": 2.2, "gap_type": "indirect", "valence_top_at": "zone-boundary point k = (1, 0, −0.5)", "conduction_bottom_at": "Γ", "least_direct_gap_eV": 2.32, "least_direct_gap_at": "zone-boundary point k = (1, 0, −0.5)", "band_gap_with_spin_orbit_eV": 2.2, "sizes_of_the_largest_moments_within_atomic_spheres_μB": {"Fe": 3.47}}, "structure": {"cell": {"a": 9.825, "b": 5.595, "c": 7.167, "beta": 90.02}, "sites": [["Na", "4i", 0.3363, 0, 0.6674], ["Ra", "2a", 0, 0, 0], ["Fe", "2c", 0, 0, 0.5], ["V", "4i", 0.333, 0, 0.2337], ["O", "4i", 0.1701, 0, 0.3179], ["O", "4i", 0.3349, 0, 0.9973], ["O", "8j", 0.0856, 0.2528, 0.6784]], "relaxed_in": "r²SCAN+U (U = 2.5 eV on Fe and 1 eV on V)", "starting_structure": "a guess, made by putting other elements into another crystal's structure, with its cell estimated from like compounds, by learned potentials and a fit to DFT's volumes"}, "ground_state": {"method": "r²SCAN+U", "program": "dft", "energy_above_hull_meV_per_atom": 0, "band_gap_eV": 1.66, "band_gap_with_spin_orbit_eV": 1.66, "magnetic_order": "ferromagnetic", "kind_of_order_is_decided_in_this_method": false}, "notes_on_the_results": {"notes": ["Both edges belong to the minority spin.", "Spin–orbit coupling doesn't change the gap in r²SCAN+U on this structure, and so is taken not to change HSE06's.", "The remaining notes are on the crystal's structure and ground state.", "The crystal's relaxation began in space group P-3m1 with 14 atoms in the primitive cell, and didn't keep that symmetry.", "The magnetic order is undecided, since the lowest states are too close to rank with confidence.", "The gap depends on the order: in r²SCAN+U and on the same k-points, another state, with opposed spins and no net moment, has a gap that is 0.07 eV wider."]}, "run_times": {"this_property": ["HSE06 single point with band energies (14 atoms, 36 k-points, bands at 4 k-points, spin-polarised): 54 s on 16 vCPUs (Intel Xeon)."]}}